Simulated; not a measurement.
{"formula": "RbMn(CN)3", "space_group": "P2_1/c", "property": "core-level binding energy in X-ray photoemission", "of": {"line": "Rb 3d5/2"}, "method": {"name": "HSE06 without the valence electrons' spin–orbit coupling, with a core electron taken out of one atom in a supercell of 64 atoms, and the valence electrons relaxed (ΔSCF)", "program": "dft", "known_error": "In our tests without moments, this calculation in HSE06 put 15 measured lines of elements past Ti too low by 0.4 to 2.8 eV, so only differences between one element's crystals should be set against measurements."}, "notes": ["The spins were started in the crystal's ferrimagnetic order.", "Counted from the valence band's top, an energy tells as much of that top as of the atom's charge, and a spectrum that is counted from the Fermi level would lie higher.", "The energies are the calculation's own, with no measured line to set their scale. In the supercell, the DFT code's search for a lower state of the electrons was off. Satellites, vibrations and surfaces are left out.", "The remaining notes are on the crystal's structure and ground state.", "r²SCAN can choose the wrong magnetic order, or give one to a crystal that really has none."], "caution": "The crystal's structure or ground state is in some doubt; see the notes after the results.", "values": {"binding_energy_from_the_valence_band_top_eV": 108.7, "counted_from": "the valence band's top"}, "structure": {"cell": {"a": 6.989, "b": 7.459, "c": 12.346, "beta": 123.81}, "sites": [["Rb", "4e", 0.2272, 0.0632, 0.7471], ["Mn", "2a", 0, 0, 0], ["Mn", "2d", 0.5, 0, 0.5], ["C", "4e", 0.2548, 0.1528, 0.4731], ["C", "4e", 0.3227, 0.7152, 0.9719], ["C", "4e", 0.3644, 0.0103, 0.3151], ["N", "4e", 0.1074, 0.2475, 0.4575], ["N", "4e", 0.2154, 0.6546, 0.4547], ["N", "4e", 0.2849, 0.0204, 0.203]], "relaxed_in": "r²SCAN", "starting_structure": "a measured one from the Crystallography Open Database"}, "ground_state": {"method": "r²SCAN", "program": "dft", "energy_above_hull_meV_per_atom": 114, "magnetic_order": "ferrimagnetic"}, "notes_on_the_results": {"notes": ["The same calculation in plain r²SCAN gives 110.76 eV. Part of that difference is the core's own, and alike in all of the element's crystals.", "The hole leaves the supercell charged. The DFT code adds 0.63 eV for its periodic images, with the electrons' permittivity of 3.1 to 3.2 that it gives in PBEsol+U.", "The remaining notes are on the crystal's structure and ground state.", "Without a U, the gap in r²SCAN of a compound with moments on an open d shell can be several times too narrow."]}, "run_times": {"this_property": ["HSE06 single point (32 atoms, 16 k-points, spin-polarised): 96 s on 16 vCPUs (AMD EPYC).", "PBEsol+U DFPT permittivity and Born charges with their ground state (32 atoms, 72 k-points, further k-points of its own for the field's response, spin-polarised): 8.4 min on 16 vCPUs (AMD EPYC).", "pydefect, image-charge correction: 3 s on 4 vCPUs (AMD EPYC).", "HSE06 ΔSCF core-level binding energy from a ground state and a core-hole run (64 atoms, 8 k-points, spin-polarised): 76 min on 32 vCPUs (Intel Xeon).", "r²SCAN single point (32 atoms, 16 k-points, spin-polarised): 12 s on 16 vCPUs (AMD EPYC).", "r²SCAN ΔSCF core-level binding energy from a ground state and a core-hole run (64 atoms, 8 k-points, spin-polarised): 2.1 min on 16 vCPUs (AMD EPYC).", "Together these used 44 vCPU-hours."]}}